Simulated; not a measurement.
{"formula": "C14H18O8", "space_group": "P2_1", "property": "refractive index and optical absorption", "method": {"name": "r²SCAN+rVV10 by independent particles, moved to HSE06's gap, without excitons, local fields, phonons or spin–orbit coupling", "program": "dft", "known_error": "In our tests on three crystals of molecules or rare-gas atoms the refractive index was 6 to 9% too high, partly because their relaxed cells are denser than the measured ones."}, "notes": ["The onsets rest on HSE06's gap, which is too narrow in such crystals, and leave out excitons, which lower a real edge and so take back much of that error, or reverse it. In our two tests, that gap lay 0.3 and 0.4 eV above the measured edge of absorption.", "Coordinates of k are in the reciprocal axes of the conventional cell.", "The remaining notes are on the crystal's structure and ground state.", "In a crystal of molecules, the gap in r²SCAN+rVV10 was typically 35 to 45% narrower than by G₀W₀ in our tests."], "caution": "The crystal's structure or ground state is in some doubt; see the notes after the results.", "structure": {"cell": {"a": 10.669, "b": 6.157, "c": 10.988, "beta": 98.85}, "sites": [["C", "2a", 0.0263, 0, 0.3901], ["C", "2a", 0.0594, 0.8248, 0.7807], ["C", "2a", 0.0657, 0.3631, 0.3038], ["C", "2a", 0.098, 0.5353, 0.6341], ["C", "2a", 0.1231, 0.1448, 0.3476], ["C", "2a", 0.1281, 0.0568, 0.9515], ["C", "2a", 0.1552, 0.723, 0.7087], ["C", "2a", 0.1965, 0.2643, 0.9842], ["C", "2a", 0.2355, 0.6106, 0.2894], ["C", "2a", 0.3212, 0.6886, 0.2035], ["C", "2a", 0.3428, 0.1968, 0.4305], ["C", "2a", 0.3674, 0.7539, 0.8223], ["C", "2a", 0.4302, 0.2385, 0.5476], ["C", "2a", 0.4672, 0.6227, 0.9003], ["H", "2a", 0.044, 0.7192, 0.857], ["H", "2a", 0.0639, 0.8591, 0.4426], ["H", "2a", 0.0521, 0.4641, 0.3826], ["H", "2a", 0.1282, 0.3974, 0.9691], ["H", "2a", 0.1653, 0.0698, 0.2731], ["H", "2a", 0.164, 0.4238, 0.6014], ["H", "2a", 0.1928, 0.8469, 0.6523], ["H", "2a", 0.2367, 0.2622, 0.0812], ["H", "2a", 0.2679, 0.2899, 0.9249], ["H", "2a", 0.272, 0.6908, 0.1091], ["H", "2a", 0.3566, 0.8494, 0.2318], ["H", "2a", 0.4016, 0.5761, 0.2108], ["H", "2a", 0.4143, 0.1203, 0.6176], ["H", "2a", 0.4087, 0.3988, 0.582], ["H", "2a", 0.4404, 0.1932, 0.1039], ["H", "2a", 0.4642, 0.4546, 0.869], ["H", "2a", 0.4497, 0.6232, 0.9958], ["H", "2a", 0.4717, 0.7351, 0.4681], ["O", "2a", 0.1089, 0.0283, 0.8281], ["O", "2a", 0.0948, 0.928, 0.0236], ["O", "2a", 0.1465, 0.4745, 0.2316], ["O", "2a", 0.2221, 0.1755, 0.4521], ["O", "2a", 0.2447, 0.6565, 0.3977], ["O", "2a", 0.2608, 0.6347, 0.7929], ["O", "2a", 0.3785, 0.9399, 0.7904], ["O", "2a", 0.3728, 0.186, 0.3287]], "relaxed_in": "r²SCAN+rVV10", "starting_structure": "a measured one from the Crystallography Open Database"}, "values": {"refractive_index_at_long_wavelengths": 1.59, "electronic_permittivity": 2.53, "refractive_index_at_589_nm": 1.61, "refractive_index_at_589_nm_by_polarisation": {"along b": 1.57, "at 7° from c": 1.6, "nearly perpendicular to the bc plane": 1.64}, "birefringence_at_long_wavelengths": 0.064, "birefringence_at_589_nm": 0.072, "abbe_number": 54, "onset_of_direct_absorption_at_1_per_μm_eV": 6.33, "onset_above_band_gap_eV": 0.0, "onset_of_direct_absorption_at_10_per_μm_eV": 6.33, "direct_absorption_at_589_nm_per_μm": 0, "efficiency_of_an_ideal_solar_cell_0.5_μm_thick_by_direct_absorption_percent": 0.0}, "ground_state": {"method": "r²SCAN+rVV10", "program": "dft", "energy_above_hull_meV_per_atom": 204, "magnetic_order": "none"}, "notes_on_the_results": {"notes": ["Every transition is moved up by 1.15 eV, which makes the least direct gap 6.33 eV, as in HSE06. That is also its band gap.", "The transition across r²SCAN+rVV10's least direct gap, at the zone-boundary point k = (0.5, 0, 0), is allowed: its Kane energy 2|p|²/m is 1.75 eV, as a mean over polarisations.", "Some polarisation reaches 1 per μm at 6.33 eV, and at 6.65 eV all of them do, a spread of 0.31 eV. The first polarisation lies perpendicular to the bc plane and the last at 7° from c, 84° apart.", "Up to 13 eV, the mean ε₂, smoothed by 0.1 eV, has peaks of 2.3 at 6.4 eV, 1.2 at 7.8 eV, 1.8 at 8.7 eV and 2.1 at 9.8 eV.", "The remaining notes are on the crystal's structure and ground state.", "The crystal's relaxation moved far from the starting structure.", "Its volume ends 8% smaller and its cell's b ends 7% shorter than in the measured structure from which it began. The calculation leaves out thermal and zero-point expansion."]}, "run_times": {"this_property": ["HSE06 single point with band energies (80 atoms, 12 k-points, bands at 6 k-points): 44 s on 32 vCPUs (Intel Xeon).", "r²SCAN+rVV10 single point with independent-particle optics (80 atoms, 24 k-points, 12-point k-mesh for the optics, 303 bands, k·p interpolation between the k-points): 2.1 min on 16 vCPUs (Intel Xeon).", "r²SCAN+rVV10 single point with independent-particle optics (80 atoms, 24 k-points, 1 k-point for the optics, 125 empty bands): 29 s on 16 vCPUs (AMD EPYC).", "Together these used 65 vCPU-minutes."]}}